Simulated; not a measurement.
{"pair": "Au–Au", "atomic_numbers": [79, 79], "series": ["Short-range repulsion between Au and another atom", "Short-range repulsion between two atoms of one element"], "about": "The energy of two neutral atoms as they're pushed together, over that of the separate atoms in the same method. It sets how an ion scatters and slows in plasma etching, sputtering and implantation. Each value is that of the lowest electronic state found with the nuclei at rest. A real collision can be too fast to stay in that state, and can eject electrons, and in a solid the neighbours change the last few eV.", "method": "All-electron calculations in PySCF, spin-unrestricted, with scalar relativity (spin-free X2C), Gaussian nuclei, density fitting and no spin–orbit coupling. The basis is Dyall's uncontracted all-electron triple-zeta one, to which we added even-tempered diffuse functions, and d and f functions in its gaps. It has no counterpoise correction. Of the functionals, r²SCAN is the main one, and only ωB97M-V has a term for dispersion.", "search": "At each distance r²SCAN searched the spins and the numbers of filled σ, π, δ and φ orbitals, in the like double-zeta basis, with real orbitals and the symmetry C2v. It moved one electron at a time, tried the neighbouring distances' configurations and orbitals, and tried opposite spins on the two atoms. The other methods ranked up to twelve of its configurations within 2 eV of its lowest, in that basis. Its own lowest few and each of theirs were then run in the triple-zeta basis, where each method gives its lowest. They all start from r²SCAN's orbitals, so they can miss a state that it puts higher or lacks, as where Hartree–Fock would part the two spins further, or slide into another of the same symmetry. No solution's stability was tested, so one may be a saddle point, and too high. For each free atom, up to eight within 2 eV were run in every method. A d-block atom was also run from every high-spin filling of its s and d orbitals, and of their hybrids. Under about 100 eV, Hartree–Fock then made a like search of its own for the pair, and gives the lower of its two results. MP2 and CCSD(T) weren't run on that search's states.", "correlated_methods": "CCSD(T) is unrestricted MP2 in the triple-zeta basis, plus the difference between CCSD(T) and MP2 in the double-zeta one, without its highest empty orbitals. For the pair it's the lowest over the configurations that are lowest in r²SCAN, ωB97M-V or MP2. A run with an amplitude over 0.6 has broken down, and isn't counted, for the pair or for an atom. CCSD(T) also needs the same Hartree–Fock determinant in both bases. So under 100 eV it isn't given where a jump in the difference between their MP2 correlation energies suggests otherwise, as at about 0.2% of points. MP2 and CCSD(T) correlate the outer 22 of the 158 electrons, and are given only at distances where a gap still lies between those and the rest. In MP2 tests of four heavy pairs that freeze shallow shells, that raised the repulsion by up to 4% at 20 to 110 eV, and by up to 16% at a few eV.", "formulas": "ZBL, Kr–C and Molière aren't calculations of this pair. They're the general screened Coulomb formulas that simulators of sputtering and implantation use, with the last two on Firsov's screening length, as in SDTrimSP's manual (Mutzke et al., report IPP 2019-02).", "numerical_checks": "A sample of 89 pairs was searched again, about twice as widely. Atoms with open d shells are the hardest to search, and there is one such atom in 39 of those pairs, and two in 14. Of the sample's 1845 distances, the second search was over 0.05 eV lower at 5 (at worst by 0.08 eV, for Mg–La at 2.2 Å, or 4% of its energy of 2.11 eV), and the first at 4 (at worst by 0.12 eV, for Br–Zr at 2 Å, or 7.1% of its energy of -1.67 eV). At 24 test geometries of 12 pairs, a much finer grid, exact integrals on the same density, and dropping fewer nearly dependent functions each moved r²SCAN's repulsion by at most 0.004 eV, and at most 0.7%.", "lab_check": "This sort of pair hasn't been checked against measurements, which we have only for pairs of noble gases. Pairs of noble gases missed our check against 26 curves of 14 pairs, which were fitted to the scattering of fast beams between 1954 and 1974, and mostly come from one review (Leonas, Sov. Phys. Usp. 15, 266 (1973)). At the middles of those curves, from 0.4 to 78 eV, r²SCAN's closest approach is off by a mean 5.4% (the mark was 5%, the signed mean is +3.7% and the worst 13%), CCSD(T)'s by 5.4% and the ZBL formula's by 9.7%. In its changes between pairs, of a mean 0.61 Å, r²SCAN is off by 21% (the mark was a third), with the right sign in 219 of the 222 over 0.1 Å.", "free_atoms_in_r²SCAN": {"Au": {"spin": 1, "highest_filled_level_eV": -6.33}}, "energies_eV": [{"distance_Å": 0.45, "r²SCAN": 8152.3, "LDA": 8132.4, "PBE0": 8147.8, "ωB97M-V": 8152.3, "Hartree–Fock": 8163.2, "MP2": 8157.9, "CCSD(T)": 8158.7, "ZBL": 9432.7, "Kr–C": 7654.7, "Molière": 9862.0}, {"distance_Å": 0.5, "r²SCAN": 5653.2, "LDA": 5636.8, "PBE0": 5648.0, "ωB97M-V": 5651.0, "Hartree–Fock": 5654.1, "ZBL": 6745.9, "Kr–C": 5380.9, "Molière": 7121.9}, {"distance_Å": 0.6, "r²SCAN": 2936.1, "LDA": 2924.6, "PBE0": 2933.1, "ωB97M-V": 2935.1, "Hartree–Fock": 2937.1, "ZBL": 3637.7, "Kr–C": 2805.4, "Molière": 3830.7}, {"distance_Å": 0.7, "r²SCAN": 1643.1, "LDA": 1634.5, "PBE0": 1641.3, "ωB97M-V": 1642.8, "Hartree–Fock": 1645.4, "ZBL": 2068.8, "Kr–C": 1541.3, "Molière": 2121.9}, {"distance_Å": 0.8, "r²SCAN": 959.1, "LDA": 952.5, "PBE0": 958.1, "ωB97M-V": 959.2, "Hartree–Fock": 961.8, "ZBL": 1224.8, "Kr–C": 878.2, "Molière": 1200.2}, {"distance_Å": 0.9, "r²SCAN": 578.8, "LDA": 573.7, "PBE0": 578.2, "ωB97M-V": 579.0, "Hartree–Fock": 581.4, "MP2": 580.6, "CCSD(T)": 580.9, "ZBL": 749.2, "Kr–C": 513.3, "Molière": 689.7}, {"distance_Å": 1.0, "r²SCAN": 360.7, "LDA": 356.5, "PBE0": 360.4, "ωB97M-V": 361.0, "Hartree–Fock": 363.4, "MP2": 362.2, "CCSD(T)": 362.6, "ZBL": 471.3, "Kr–C": 305.6, "Molière": 401.3}, {"distance_Å": 1.1, "r²SCAN": 230.7, "LDA": 227.8, "PBE0": 231.0, "ωB97M-V": 231.7, "Hartree–Fock": 233.8, "MP2": 232.5, "CCSD(T)": 233.0, "ZBL": 303.8, "Kr–C": 184.5, "Molière": 235.9}, {"distance_Å": 1.2, "r²SCAN": 148.8, "LDA": 146.3, "PBE0": 149.3, "ωB97M-V": 150.0, "Hartree–Fock": 152.2, "MP2": 150.2, "CCSD(T)": 151.0, "ZBL": 200.3, "Kr–C": 112.5, "Molière": 139.8}, {"distance_Å": 1.3, "r²SCAN": 96.53, "LDA": 94.09, "PBE0": 97.24, "ωB97M-V": 97.93, "Hartree–Fock": 101.1, "MP2": 97.34, "CCSD(T)": 98.41, "ZBL": 134.7, "Kr–C": 69.19, "Molière": 83.42}, {"distance_Å": 1.4, "r²SCAN": 61.65, "LDA": 59.56, "PBE0": 62.47, "ωB97M-V": 63.18, "Hartree–Fock": 66.69, "MP2": 62.02, "CCSD(T)": 63.25, "ZBL": 92.26, "Kr–C": 42.84, "Molière": 50.08}, {"distance_Å": 1.5, "r²SCAN": 38.95, "LDA": 37.17, "PBE0": 39.81, "ωB97M-V": 40.47, "Hartree–Fock": 43.83, "MP2": 39.02, "CCSD(T)": 40.32, "ZBL": 64.21, "Kr–C": 26.67, "Molière": 30.22}, {"distance_Å": 1.6, "r²SCAN": 24.05, "LDA": 22.55, "PBE0": 24.91, "ωB97M-V": 25.49, "Hartree–Fock": 28.56, "MP2": 23.97, "CCSD(T)": 25.2, "ZBL": 45.32, "Kr–C": 16.69, "Molière": 18.32}, {"distance_Å": 1.8, "r²SCAN": 7.815, "LDA": 6.711, "PBE0": 8.534, "ωB97M-V": 8.928, "Hartree–Fock": 11.31, "MP2": 7.676, "CCSD(T)": 8.561, "ZBL": 23.39, "Kr–C": 6.606, "Molière": 6.806}, {"distance_Å": 2.0, "r²SCAN": 0.974, "LDA": 0.115, "PBE0": 1.544, "ωB97M-V": 1.785, "Hartree–Fock": 3.689, "MP2": 0.812, "CCSD(T)": 1.455, "ZBL": 12.53, "Kr–C": 2.649, "Molière": 2.56}, {"distance_Å": 2.2, "r²SCAN": -1.639, "LDA": -2.339, "PBE0": -1.188, "ωB97M-V": -1.044, "Hartree–Fock": 0.541, "MP2": -1.773, "CCSD(T)": -1.31, "ZBL": 6.894, "Kr–C": 1.073, "Molière": 0.973}, {"distance_Å": 2.4, "r²SCAN": -2.384, "LDA": -2.978, "PBE0": -2.026, "ωB97M-V": -1.934, "Hartree–Fock": -0.585, "MP2": -2.46, "CCSD(T)": -2.138, "ZBL": 3.869, "Kr–C": 0.438, "Molière": 0.373}], "closest_approach": {"about": "The turning point of a head-on collision with that energy in the centre-of-mass frame, by interpolating each method's energies.", "values": [{"energy_eV": 1, "distance_Å": {"r²SCAN": 1.999, "LDA": 1.958, "PBE0": 2.027, "ωB97M-V": 2.039, "Hartree–Fock": 2.155, "MP2": 1.991, "CCSD(T)": 2.023, "ZBL": 2.887, "Kr–C": 2.216, "Molière": 2.194}, "formulas'_errors_in_%_of_r²SCAN's_distance": {"ZBL": 44.4, "Kr–C": 10.9, "Molière": 9.8}, "of_the_methods_but_Hartree–Fock": {"spread_in_%_of_r²SCAN's_distance": 4.1, "against_ZBL": "all stop the atoms closer together"}}, {"energy_eV": 3, "distance_Å": {"r²SCAN": 1.919, "LDA": 1.889, "PBE0": 1.94, "ωB97M-V": 1.95, "Hartree–Fock": 2.031, "MP2": 1.913, "CCSD(T)": 1.938, "ZBL": 2.49, "Kr–C": 1.973, "Molière": 1.967}, "formulas'_errors_in_%_of_r²SCAN's_distance": {"ZBL": 29.8, "Kr–C": 2.8, "Molière": 2.5}, "of_the_methods_but_Hartree–Fock": {"spread_in_%_of_r²SCAN's_distance": 3.2, "against_ZBL": "all stop the atoms closer together"}}, {"energy_eV": 10, "distance_Å": {"r²SCAN": 1.761, "LDA": 1.741, "PBE0": 1.773, "ωB97M-V": 1.78, "Hartree–Fock": 1.825, "MP2": 1.758, "CCSD(T)": 1.774, "ZBL": 2.075, "Kr–C": 1.71, "Molière": 1.722}, "formulas'_errors_in_%_of_r²SCAN's_distance": {"ZBL": 17.8, "Kr–C": -2.9, "Molière": -2.2}, "of_the_methods_but_Hartree–Fock": {"spread_in_%_of_r²SCAN's_distance": 2.2, "against_ZBL": "all stop the atoms closer together"}}, {"energy_eV": 30, "distance_Å": {"r²SCAN": 1.555, "LDA": 1.544, "PBE0": 1.561, "ωB97M-V": 1.565, "Hartree–Fock": 1.589, "MP2": 1.555, "CCSD(T)": 1.564, "ZBL": 1.723, "Kr–C": 1.475, "Molière": 1.501}, "formulas'_errors_in_%_of_r²SCAN's_distance": {"ZBL": 10.8, "Kr–C": -5.1, "Molière": -3.4}, "of_the_methods_but_Hartree–Fock": {"spread_in_%_of_r²SCAN's_distance": 1.4, "against_ZBL": "all stop the atoms closer together"}}, {"energy_eV": 100, "distance_Å": {"r²SCAN": 1.292, "LDA": 1.286, "PBE0": 1.294, "ωB97M-V": 1.295, "Hartree–Fock": 1.303, "MP2": 1.294, "CCSD(T)": 1.296, "ZBL": 1.378, "Kr–C": 1.224, "Molière": 1.265}, "formulas'_errors_in_%_of_r²SCAN's_distance": {"ZBL": 6.7, "Kr–C": -5.3, "Molière": -2.1}, "of_the_methods_but_Hartree–Fock": {"spread_in_%_of_r²SCAN's_distance": 0.8, "against_ZBL": "all stop the atoms closer together"}}, {"energy_eV": 300, "distance_Å": {"r²SCAN": 1.041, "LDA": 1.038, "PBE0": 1.041, "ωB97M-V": 1.041, "Hartree–Fock": 1.043, "MP2": 1.042, "CCSD(T)": 1.042, "ZBL": 1.103, "Kr–C": 1.004, "Molière": 1.055}, "formulas'_errors_in_%_of_r²SCAN's_distance": {"ZBL": 6.0, "Kr–C": -3.6, "Molière": 1.3}, "of_the_methods_but_Hartree–Fock": {"spread_in_%_of_r²SCAN's_distance": 0.4, "against_ZBL": "all stop the atoms closer together"}}, {"energy_eV": 1000, "distance_Å": {"r²SCAN": 0.792, "LDA": 0.791, "PBE0": 0.792, "ωB97M-V": 0.792, "Hartree–Fock": 0.793, "ZBL": 0.841, "Kr–C": 0.776, "Molière": 0.833}, "formulas'_errors_in_%_of_r²SCAN's_distance": {"ZBL": 6.1, "Kr–C": -2.0, "Molière": 5.1}, "of_the_methods_but_Hartree–Fock": {"spread_in_%_of_r²SCAN's_distance": 0.2, "against_ZBL": "all stop the atoms closer together"}}, {"energy_eV": 3000, "distance_Å": {"r²SCAN": 0.596, "LDA": 0.596, "PBE0": 0.596, "ωB97M-V": 0.596, "Hartree–Fock": 0.597, "ZBL": 0.633, "Kr–C": 0.589, "Molière": 0.641}, "formulas'_errors_in_%_of_r²SCAN's_distance": {"ZBL": 6.2, "Kr–C": -1.2, "Molière": 7.4}, "of_the_methods_but_Hartree–Fock": {"spread_in_%_of_r²SCAN's_distance": 0.1, "against_ZBL": "all stop the atoms closer together"}}]}, "momentum_transfer_cross_section": {"about": "The classical scattering integral of 1 − cos θ over the impact area, at that energy in the centre-of-mass frame, by our own quadrature. A calculated curve counts only where it's positive, so the pair's attraction is left out. The nuclear stopping is the energy that the moving atom loses to one at rest, integrated over the impact area, and so is that area times half its loss in a head-on collision. It's for the elements' mean masses, and leaves out electronic stopping.", "values": [{"energy_eV": 100, "area_Å²": {"r²SCAN": 5.93, "LDA": 5.88, "PBE0": 5.95, "ωB97M-V": 5.97, "Hartree–Fock": 6.06, "MP2": 5.94, "CCSD(T)": 5.98, "ZBL": 6.8, "Kr–C": 5.25, "Molière": 5.54}, "formulas'_errors_in_%_of_r²SCAN's_area": {"ZBL": 14.6, "Kr–C": -11.5, "Molière": -6.5}, "nuclear_stopping": {"Au on Au": {"energy_in_the_laboratory_eV": 200, "eV_Å²": {"r²SCAN": 593.0, "ZBL": 680.0}}}}, {"energy_eV": 300, "area_Å²": {"r²SCAN": 3.97, "LDA": 3.94, "PBE0": 3.97, "ωB97M-V": 3.97, "Hartree–Fock": 3.98, "MP2": 3.98, "CCSD(T)": 3.98, "ZBL": 4.41, "Kr–C": 3.61, "Molière": 3.93}, "formulas'_errors_in_%_of_r²SCAN's_area": {"ZBL": 11.3, "Kr–C": -9.1, "Molière": -0.9}, "nuclear_stopping": {"Au on Au": {"energy_in_the_laboratory_eV": 600, "eV_Å²": {"r²SCAN": 1190.0, "ZBL": 1320.0}}}}, {"energy_eV": 1000, "area_Å²": {"r²SCAN": 2.34, "LDA": 2.33, "PBE0": 2.34, "ωB97M-V": 2.34, "Hartree–Fock": 2.34, "ZBL": 2.62, "Kr–C": 2.22, "Molière": 2.52}, "formulas'_errors_in_%_of_r²SCAN's_area": {"ZBL": 12.0, "Kr–C": -5.0, "Molière": 7.7}, "nuclear_stopping": {"Au on Au": {"energy_in_the_laboratory_eV": 2000, "eV_Å²": {"r²SCAN": 2340.0, "ZBL": 2620.0}}}}, {"energy_eV": 3000, "area_Å²": {"r²SCAN": 1.36, "LDA": 1.36, "PBE0": 1.36, "ωB97M-V": 1.36, "Hartree–Fock": 1.36, "ZBL": 1.53, "Kr–C": 1.32, "Molière": 1.55}, "formulas'_errors_in_%_of_r²SCAN's_area": {"ZBL": 12.5, "Kr–C": -2.9, "Molière": 13.9}, "nuclear_stopping": {"Au on Au": {"energy_in_the_laboratory_eV": 6000, "eV_Å²": {"r²SCAN": 4090.0, "ZBL": 4600.0}}}}]}, "electronic_states": {"about": "In r²SCAN. The screening is the energy as a share of the bare nuclei's repulsion. The spin is the excess of electrons with one spin over those with the other, or 2S. Where S² is well over S(S + 1), the determinant mixes several spin states, and its spin needn't be the true ground state's. Other methods' spins are given where their lowest configuration's differs. A dipole is positive if the second atom's end is. The next configuration's energy is over the lowest's, and is given only where one that was run lies within 1 eV. It has to differ in its numbers of σ, π, δ or φ electrons, or of doubly filled orbitals.", "values": [{"distance_Å": 0.45, "screening": 0.0408, "electrons": "52 σ, 64 π, 32 δ, 10 φ", "S²": 3.0, "highest_filled_level_eV": -3.41, "next_configuration_eV": 0.84, "starts_tried": 16}, {"distance_Å": 0.5, "screening": 0.0315, "electrons": "54 σ, 64 π, 32 δ, 8 φ", "spin": 0, "S²": 0.0, "highest_filled_level_eV": -3.92, "next_configuration_eV": 0.37, "starts_tried": 14}, {"distance_Å": 0.6, "screening": 0.0196, "electrons": "54 σ, 64 π, 32 δ, 8 φ", "spin": 0, "S²": 0.0, "highest_filled_level_eV": -6.0, "starts_tried": 7}, {"distance_Å": 0.7, "screening": 0.0128, "electrons": "54 σ, 64 π, 32 δ, 8 φ", "spin": 0, "S²": 0.0, "highest_filled_level_eV": -6.78, "starts_tried": 5}, {"distance_Å": 0.8, "screening": 0.00854, "electrons": "54 σ, 64 π, 32 δ, 8 φ", "spin": 0, "S²": 0.0, "highest_filled_level_eV": -6.83, "starts_tried": 5}, {"distance_Å": 0.9, "screening": 0.0058, "electrons": "54 σ, 64 π, 32 δ, 8 φ", "spin": 0, "S²": 0.0, "highest_filled_level_eV": -7.07, "starts_tried": 6}, {"distance_Å": 1.0, "screening": 0.00401, "electrons": "54 σ, 64 π, 32 δ, 8 φ", "spin": 0, "S²": 0.0, "highest_filled_level_eV": -6.56, "starts_tried": 11}, {"distance_Å": 1.1, "screening": 0.00282, "electrons": "54 σ, 64 π, 32 δ, 8 φ", "spin": 4, "S²": 6.01, "highest_filled_level_eV": -5.38, "next_configuration_eV": 0.38, "starts_tried": 11}, {"distance_Å": 1.2, "screening": 0.00199, "electrons": "54 σ, 64 π, 32 δ, 8 φ", "spin": 4, "S²": 6.01, "highest_filled_level_eV": -5.92, "next_configuration_eV": 0.76, "starts_tried": 11}, {"distance_Å": 1.3, "screening": 0.0014, "electrons": "54 σ, 64 π, 32 δ, 8 φ", "spin": 0, "S²": 0.38, "highest_filled_level_eV": -4.58, "spin_in_other_methods": {"Hartree–Fock": 4}, "next_configuration_eV": 0.26, "starts_tried": 13}, {"distance_Å": 1.4, "screening": 0.00096, "electrons": "54 σ, 64 π, 32 δ, 8 φ", "spin": 0, "S²": 0.0, "highest_filled_level_eV": -4.67, "starts_tried": 13}, {"distance_Å": 1.5, "screening": 0.00065, "electrons": "54 σ, 64 π, 32 δ, 8 φ", "spin": 0, "S²": 0.0, "highest_filled_level_eV": -4.94, "starts_tried": 13}, {"distance_Å": 1.6, "screening": 0.000428, "electrons": "54 σ, 64 π, 32 δ, 8 φ", "spin": 0, "S²": 0.0, "highest_filled_level_eV": -5.16, "starts_tried": 13}, {"distance_Å": 1.8, "screening": 0.000157, "electrons": "54 σ, 64 π, 32 δ, 8 φ", "spin": 0, "S²": 0.0, "highest_filled_level_eV": -5.48, "starts_tried": 12}, {"screening": 2.17e-05, "electrons": "54 σ, 64 π, 32 δ, 8 φ", "spin": 0, "S²": 0.0, "highest_filled_level_eV": -5.78, "starts_tried": 12}, {"distance_Å": 2.2, "screening": -4.01e-05, "electrons": "54 σ, 64 π, 32 δ, 8 φ", "spin": 0, "S²": 0.0, "highest_filled_level_eV": -6.08, "starts_tried": 12}, {"distance_Å": 2.4, "screening": -6.37e-05, "electrons": "54 σ, 64 π, 32 δ, 8 φ", "spin": 0, "S²": 0.0, "highest_filled_level_eV": -6.32, "starts_tried": 12}]}, "convergence_with_the_basis": [{"distance_Å": 0.6, "r²SCAN_eV": {"double_zeta": 2976.7, "triple_zeta": 2936.1, "quadruple_zeta": 2927.4}, "triple_over_quadruple_in_%": 0.3}, {"distance_Å": 1.0, "r²SCAN_eV": {"double_zeta": 368.4, "triple_zeta": 360.7, "quadruple_zeta": 356.6}, "triple_over_quadruple_in_%": 1.2}, {"distance_Å": 1.6, "r²SCAN_eV": {"double_zeta": 24.84, "triple_zeta": 24.05, "quadruple_zeta": 23.93}, "triple_over_quadruple_in_%": 0.5}, {"distance_Å": 2.0, "r²SCAN_eV": {"double_zeta": 1.208, "triple_zeta": 0.974, "quadruple_zeta": 0.96}, "triple_over_quadruple_in_%": 1.4}], "against_VASP": {"about": "How close VASP's PAW files can come. These are other runs than those above: r²SCAN without spin and with Fermi smearing of 0.3 eV, for the pair and its atoms, so that both codes treat spin and occupations alike. The values are free energies. VASP had its PBE-made files, a cubic box of 11 Å and the stated cutoff. Its error is against PySCF with all electrons, and includes those of its frozen cores, its overlapping spheres, its cutoff and its box, and that of PySCF's basis. The box's reached 3.5% in tests with Cs, at 3 eV. VASP's error is given as a percentage only where the all-electron repulsion is over 3 eV. A null is a run that didn't converge or finish, as VASP's may not where its spheres overlap far.", "values": [{"distance_Å": 1.2, "all_electrons_eV": 149.2, "VASP_eV": {"Au at 400 eV": 69.11, "Au_sv_GW at 900 eV": 160.8}, "error_in_%": {"Au at 400 eV": -53.7, "Au_sv_GW at 900 eV": 7.7}}, {"distance_Å": 1.3, "all_electrons_eV": 96.32, "VASP_eV": {"Au at 400 eV": 49.87, "Au_sv_GW at 900 eV": 105.5}, "error_in_%": {"Au at 400 eV": -48.2, "Au_sv_GW at 900 eV": 9.5}}, {"distance_Å": 1.4, "all_electrons_eV": 61.76, "VASP_eV": {"Au at 400 eV": 36.47, "Au_sv_GW at 900 eV": 67.33}, "error_in_%": {"Au at 400 eV": -40.9, "Au_sv_GW at 900 eV": 9.0}}, {"distance_Å": 1.5, "all_electrons_eV": 39.12, "VASP_eV": {"Au at 400 eV": 26.27, "Au_sv_GW at 900 eV": 41.94}, "error_in_%": {"Au at 400 eV": -32.8, "Au_sv_GW at 900 eV": 7.2}}, {"distance_Å": 1.6, "all_electrons_eV": 24.23, "VASP_eV": {"Au at 400 eV": 18.16, "Au_sv_GW at 900 eV": 25.56}, "error_in_%": {"Au at 400 eV": -25.0, "Au_sv_GW at 900 eV": 5.5}}, {"distance_Å": 1.8, "all_electrons_eV": 7.981, "VASP_eV": {"Au at 400 eV": 6.922, "Au_sv_GW at 900 eV": 8.26}, "error_in_%": {"Au at 400 eV": -13.3, "Au_sv_GW at 900 eV": 3.5}}, {"distance_Å": 2.0, "all_electrons_eV": 1.138, "VASP_eV": {"Au at 400 eV": 1.062, "Au_sv_GW at 900 eV": 1.212}}, {"distance_Å": 2.2, "all_electrons_eV": -1.474, "VASP_eV": {"Au at 400 eV": -1.431, "Au_sv_GW at 900 eV": -1.431}}, {"distance_Å": 2.4, "all_electrons_eV": -2.224, "VASP_eV": {"Au at 400 eV": -2.182, "Au_sv_GW at 900 eV": -2.185}}]}, "run_times": ["a free atom's levels in PySCF, in r²SCAN and then Hartree–Fock, to choose its frozen core (1 atoms): 28 s on 16 vCPUs (AMD EPYC).", "all-electron runs of a free atom in PySCF: a search of its configurations in r²SCAN, and then LDA, PBE0, ωB97M-V, Hartree–Fock, MP2 and CCSD(T) (1 atoms): 216 s on 16 vCPUs (AMD EPYC).", "all-electron runs of the pair at each distance in PySCF: a search of its configurations in r²SCAN, and then LDA, PBE0, ωB97M-V, Hartree–Fock, MP2 and CCSD(T) (2 atoms): 6,823 s on 32 vCPUs (AMD EPYC).", "a search of the pair's configurations, in all-electron Hartree–Fock in PySCF (2 atoms): 3,176 s on 32 vCPUs (AMD EPYC).", "all-electron runs of a free atom in PySCF, from each high-spin filling of its s and d orbitals: r²SCAN, LDA, PBE0, ωB97M-V, Hartree–Fock, MP2 and CCSD(T) (1 atoms): 109 s on 16 vCPUs (AMD EPYC).", "all-electron r²SCAN single points without spin in PySCF, of the pair and its atoms (2 atoms): 530 s on 16 vCPUs (AMD EPYC)."]}